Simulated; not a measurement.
{"formula": "NaHg(SO4)F", "space_group": "C2/c", "property": "band gap", "method": {"name": "HSE06, without phonons or spin–orbit coupling, but for the values that name the coupling", "program": "dft", "known_error": "In our tests on 150 semiconductors to which it gave 1 to 4 eV, HSE06 missed the measured gap by 0.3 eV on average, and was up to about 1 eV too narrow in ionic ones."}, "notes": ["The change that spin–orbit coupling makes to the gap is from HSE06 made self-consistent with it.", "In our tests on 16 gaps under 4 eV, HSE06 with the coupling was 0.2 eV narrower than measured on average, and it can be 1 eV narrower in an ionic crystal.", "Coordinates of k are in the reciprocal axes of the conventional cell."], "structure": {"cell": {"a": 6.756, "b": 8.984, "c": 7.719, "beta": 108.06}, "sites": [["Na", "4e", 0, 0.359, 0.25], ["Hg", "4a", 0, 0, 0], ["S", "4e", 0, 0.6944, 0.25], ["O", "8f", 0.1286, 0.4011, 0.8984], ["O", "8f", 0.1365, 0.2083, 0.6784], ["F", "4e", 0, 0.1149, 0.25]], "relaxed_in": "r²SCAN", "starting_structure": "a calculated one from the Open Quantum Materials Database"}, "values": {"band_gap_eV": 3.71, "gap_type": "indirect", "valence_top_at": "zone-boundary point k = (0.5, 0.5, 0)", "conduction_bottom_at": "Γ", "least_direct_gap_eV": 3.79, "least_direct_gap_at": "Γ", "band_gap_with_spin_orbit_eV": 3.65, "least_direct_gap_with_spin_orbit_eV": 3.74}, "ground_state": {"method": "r²SCAN", "program": "dft", "energy_above_hull_meV_per_atom": 30, "band_gap_eV": 2.5, "band_gap_with_spin_orbit_eV": 2.43, "magnetic_order": "none"}, "run_times": {"this_property": ["HSE06 single point with band energies, 2 runs (16 atoms): 11 s (18 k-points, bands at 1 k-point) and 15 s (45 k-points, bands at 6 k-points) on 16 vCPUs.", "HSE06+SOC single point with band energies (16 atoms, 18 k-points, bands at 1 k-point): 79 s on 16 vCPUs (Intel Xeon).", "Together these used 28 vCPU-minutes."]}}